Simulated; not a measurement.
{"formula": "WOTe7Cl5", "space_group": "Pcca", "property": "orbital make-up of the electronic states", "method": {"name": "r²SCAN+rVV10, with Löwdin's projections of the states", "program": "our DFT code", "known_error": "In our tests on 61 crystals, our DFT code and VASP agreed within 0.05 eV on a centre and 1 point on a share nine times in ten, but another choice of orbitals often changes a share by 10 to 60% of itself, and typically moves a centre by 0.1 eV, or by 0.3 for an early metal's d and 0.7 for a metal's p."}, "notes": ["Our DFT code projects the states on free atoms' orbitals, made orthogonal by Löwdin's method, and our own script averages over energy, so counts and shares are approximate.", "A shell's centre is the mean energy of the middle 80% of its filled states, over all its element's atoms, and its marks are the means around their 10% and 90% points. Its count includes its share of the bonds, so a formally empty shell has one too.", "What a shell has below the lowest energy that is counted, as in the 2s bands of N, O and F, is left out, so its count can be short.", "Energies are from the valence-band top, and states are counted down to −12 eV, or −17 for Te 5s. A shell may have gaps between its marks, so its centre is a mean and needn't be a level. Weight in a distant band can pull a mark far out, and the centre too.", "The shares of the highest filled and the lowest empty state are means over any states that are degenerate with them. Those within 0.3 eV can differ, since a flatter band nearby can outweigh that state.", "The rest of the states lies in shells that aren't named, such as most elements' outer s, or in no orbital, as between the atoms. Most metals' empty p shells aren't projected on, so their neighbours' counts and shares take in part of that weight.", "These states are calculated without spin–orbit coupling, which would split Te 5p and W 5d.", "The remaining notes are on the crystal's structure and ground state.", "r²SCAN+rVV10 can choose the wrong magnetic order, or give one to a crystal that really has none."], "caution": "The crystal's structure or ground state is in some doubt; see the notes after the results.", "values": {"filled_shells": {"W 5d": {"electrons_per_atom": 3.6, "centre_eV": -4.77, "lower_mark_eV": -7.0, "upper_mark_eV": -0.4}, "O 2p": {"electrons_per_atom": 4.7, "centre_eV": -5.58, "lower_mark_eV": -7.9, "upper_mark_eV": -3.0}, "Te 5s": {"electrons_per_atom": 1.9, "centre_eV": -11.38, "lower_mark_eV": -13.7, "upper_mark_eV": -6.5}, "Te 5p": {"electrons_per_atom": 3.7, "centre_eV": -3.04, "lower_mark_eV": -5.7, "upper_mark_eV": -0.9}, "Cl 3p": {"electrons_per_atom": 5.4, "centre_eV": -3.28, "lower_mark_eV": -5.4, "upper_mark_eV": -1.9}}, "shares_within_0.3_eV_of_the_valence_band_top_percent": {"W 5d": 39, "Te 5p": 34, "Cl 3p": 24, "Te 5s": 1, "the rest": 2}, "shares_within_0.3_eV_of_the_conduction_band_bottom_percent": {"W 5d": 41, "Te 5p": 35, "Cl 3p": 13, "O 2p": 6, "Te 5s": 1, "the rest": 3}, "shares_of_the_highest_filled_state_percent": {"W 5d": 51, "Cl 3p": 31, "Te 5p": 14, "Te 5s": 1, "the rest": 2}, "shares_of_the_lowest_empty_state_percent": {"W 5d": 61, "Cl 3p": 20, "O 2p": 9, "Te 5p": 8, "the rest": 2}}, "structure": {"cell": {"a": 26.141, "b": 8.204, "c": 7.702}, "sites": [["W", "4d", 0.25, 0, 0.2124], ["O", "4d", 0.25, 0, 0.4863], ["Te", "4b", 0, 0.5, 0], ["Te", "8f", 0.0689, 0.2202, 0.0431], ["Te", "8f", 0.088, 0.2838, 0.4099], ["Te", "8f", 0.1406, 0.4254, 0.889], ["Cl", "4c", 0, 0.9733, 0.25], ["Cl", "8f", 0.1619, 0.0501, 0.7469], ["Cl", "8f", 0.2346, 0.2809, 0.2481]], "relaxed_in": "r²SCAN+rVV10", "starting_structure": "a calculated one from the Materials Project"}, "ground_state": {"method": "r²SCAN+rVV10", "program": "our DFT code", "energy_above_hull_meV_per_atom": 8, "magnetic_order": "antiferromagnetic"}, "notes_on_the_results": {"notes": ["The remaining notes are on the crystal's structure and ground state.", "Where a spin is spread over several atoms, as here, the gap in r²SCAN+rVV10 was typically about half of HSE06's in our tests."]}, "run_times": {"this_property": ["Our DFT code, r²SCAN+rVV10 single point with density of states (56 atoms, 48 k-points, 168-point k-mesh for the density of states, spin-polarised): 73 min on 16 vCPUs (Intel Xeon)."]}}